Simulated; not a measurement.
{"formula": "Ag2CdSnSeS3", "space_group": "Cm", "property": "point defect", "of": {"defect": "In on Cd's site"}, "method": {"name": "HSE06 supercell at one k-point, with the atoms held where r²SCAN+rVV10 left them after a search in PBEsol, and corrected for its size", "program": "VASP 6.6.1, with our DFT code for the band gap and the permittivities, and pydefect 0.10.1 for the correction", "known_error": "Twenty donors' levels were 0.13 eV from measured ones on average, but the eight deeper than 0.1 eV were 0.3 off and the worst 1.2."}, "notes": ["Charges from +1 to −1 were calculated, in a supercell of 48 atoms whose images lie 10.9 Å apart. There, at one mean-value k-point, away from Γ, VASP relaxed nine defect structures with PBEsol, and then, with r²SCAN+rVV10, the best at each charge that the defect held. A relaxation stops, often at its first step in the second functional, once it is predicted to gain under 4 meV more in the first or 8 meV in the second, and that gain is counted. One that runs out of steps may have up to 50 meV left. The size correction (after Kumagai and Oba) uses a static permittivity of 9.0 to 10.1 by axis, from our DFT code's perturbation theory with r²SCAN. That functional gives this crystal a direct gap of only 0.52 eV, so the permittivity is a rough one, from a coarse k-mesh that avoids the points of high symmetry.", "Only the nearest neighbours are listed, so longer bonds may be left out.", "A shallow level's depth isn't the hybrid's own, since the model takes its mass and permittivity from the study in r²SCAN.", "The remaining notes are on the crystal's structure and ground state.", "r²SCAN+rVV10 puts Cu's and Ag's filled d levels too high, so such a compound's gap is typically 0.6 to 1.1 eV too narrow, and can close."], "values": {"host_band_gap_eV": 1.13, "stable_charges": [1, 0], "transition_levels": [{"charges": "+1/0", "above_valence_band_eV": 1.11, "below_conduction_band_eV": 0.02, "kind": "shallow donor"}]}, "structure": {"cell": {"a": 8.214, "b": 8.092, "c": 7.252, "beta": 124.16}, "sites": [["Ag", "4b", 0, 0.2295, 0], ["Cd", "2a", 0.4849, 0, 0.481], ["Sn", "2a", 0.9853, 0, 0.4856], ["Se", "2a", 0.3576, 0, 0.7452], ["S", "2a", 0.8603, 0, 0.7182], ["S", "4b", 0.3681, 0.261, 0.2417]], "relaxed_in": "r²SCAN+rVV10", "starting_structure": "a calculated one from the Open Quantum Materials Database"}, "ground_state": {"method": "r²SCAN+rVV10", "program": "our DFT code", "energy_above_hull_meV_per_atom": 23, "magnetic_order": "none"}, "notes_on_the_results": {"notes": ["VASP then ran HSE06 on two of the defect's structures and on the perfect cell, with the atoms held. Those are the states that were stable in r²SCAN or might become so, and the hybrid hasn't tested any other charge. The valence-band top is the perfect cell's highest level, moved by r²SCAN's step from its k-point to the true top, and the gap of 1.1 eV is HSE06's by our DFT code. These values leave out spin–orbit coupling, which hardly changes the ground state's gap.", "As the Fermi level rises through the gap, the defect's charge goes from +1 to 0. (+1/0) is shallow: no deeper state of its electron was found, and a hydrogen-like model with a calculated band mass of 0.13 free-electron masses binds it by roughly 0.019 eV. No negative state was found to be stable in the gap.", "Counting from the valence-band top, the study from r²SCAN+rVV10's energies, in the same gap, has (+1/0) shallow, about 0.019 eV from the conduction-band bottom by a hydrogen-like model.", "At a charge of +1, it has 3 S at 2.50 Å and 1 Se at 2.59 Å, where Cd had 3 S at 2.55 Å and 1 Se at 2.65 Å.", "At a charge of −1 the extra electrons spread widely from each of the search's usual starting structures that settled in PBEsol, whose conduction band lies too low. So four distorted starting structures were relaxed again at a k-point where that band lies 0.24 eV higher. The lowest structure that kept those electrons localised was relaxed in r²SCAN+rVV10 at the usual k-point, and kept them there too."]}, "run_times": {"this_property": ["Our DFT code, r²SCAN single point, 2 runs (8 atoms): 11 s (60 k-points) and 22 s (180 k-points) on 4 vCPUs (AMD EPYC).", "Our DFT code, r²SCAN single point with band energies (8 atoms, 128 k-points, bands at 172 k-points): 14 s on 16 vCPUs (AMD EPYC).", "Our DFT code, r²SCAN single point with band energies, 2 runs (8 atoms): 13 s (100 k-points, bands at 4 k-points) and 18 s (128 k-points, bands at 5 k-points) on 4 vCPUs (AMD EPYC).", "Our DFT code, HSE06 single point with band energies (8 atoms, 75 k-points, bands at 1 k-point): 82 s on 16 vCPUs (AMD EPYC).", "Our DFT code, r²SCAN DFPT permittivity and Born charges with their ground state (8 atoms, 45 k-points): 95 s on 16 vCPUs (AMD EPYC).", "Our DFT code, r²SCAN DFPT Γ-point phonons with their ground state (8 atoms, 45 k-points): 7.3 min on 16 vCPUs (AMD EPYC).", "pydefect, finite-size charge corrections, 13 runs: 2 to 3 s each on 4 vCPUs, summing to 28 s.", "Its runs, timed or not, include those on the perfect crystal, and the semilocal search for the defect's structures."]}}